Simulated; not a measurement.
{"formula": "La3NiSn", "space_group": "P6_3/mmc", "property": "orbital make-up of the electronic states", "method": {"name": "r²SCAN, with Löwdin's projections of the states", "program": "our DFT code", "known_error": "In our tests on 61 crystals, our DFT code and VASP agreed within 0.05 eV on a centre and 1 point on a share nine times in ten, but another choice of orbitals often changes a share by 10 to 60% of itself, and typically moves a centre by 0.1 eV, or by 0.3 for an early metal's d and 0.7 for a metal's p."}, "notes": ["Our DFT code projects the states on free atoms' orbitals, made orthogonal by Löwdin's method, and our own script averages over energy, so counts and shares are approximate.", "A shell's centre is the mean energy of the middle 80% of its filled states, over all its element's atoms, and its marks are the means around their 10% and 90% points. Its count includes its share of the bonds, so a formally empty shell has one too.", "Energies are from the Fermi level, and states are counted down to −12 eV, or −17 for La 5d, Sn 5s and Sn 5p. A shell may have gaps between its marks, so its centre is a mean and needn't be a level. Weight in a distant band can pull a mark far out, and the centre too.", "Densities of states are of both spins, and are converged to about 5%, except beside narrow peaks and in dips. Those at the Fermi level are averaged over about 0.1 eV, so beside a steep edge they take in its tail.", "The rest of the states lies in shells that aren't named, such as most elements' outer s, or in no orbital, as between the atoms. Most metals' empty p shells aren't projected on, so their neighbours' counts and shares take in part of that weight.", "The d shell of La is wide enough to take in part of the neighbours' states, so its weight in the filled states and at the Fermi level can be too high.", "The f shell of La is empty in the free atom, so its count is mixed in from other states, and its weight in the filled states and at the Fermi level depends much on the projection.", "These states are calculated without spin–orbit coupling, which would split Sn 5p."], "values": {"filled_shells": {"La 5d": {"electrons_per_atom": 2.3, "centre_eV": -1.79, "lower_mark_eV": -4.2, "upper_mark_eV": -0.2}, "La 4f": {"electrons_per_atom": 0.2, "centre_eV": -1.39, "lower_mark_eV": -2.9, "upper_mark_eV": -0.1}, "Ni 3d": {"electrons_per_atom": 8.8, "centre_eV": -2.53, "lower_mark_eV": -3.0, "upper_mark_eV": -1.8}, "Sn 5s": {"electrons_per_atom": 1.4, "centre_eV": -7.1, "lower_mark_eV": -7.3, "upper_mark_eV": -6.1}, "Sn 5p": {"electrons_per_atom": 2.9, "centre_eV": -1.82, "lower_mark_eV": -2.8, "upper_mark_eV": -1.0}}, "states_at_the_fermi_level_per_eV_per_atom": 1.21, "mean_states_per_eV_per_atom_in_ranges_from_the_fermi_level": {"−1.5 to 0 eV": 0.64, "−0.3 to 0 eV": 1.08, "0 to 0.3 eV": 0.89, "0 to 1.5 eV": 1.2}, "shares_at_the_fermi_level_percent": {"La 5d": 64, "Ni 3d": 11, "La 4f": 8, "Sn 5p": 6, "Sn 5s": 1, "the rest": 10}, "states_at_the_fermi_level_per_eV_per_atom_of_its_element": {"La 5d": 1.29, "La 4f": 0.17, "Ni 3d": 0.68, "Sn 5s": 0.046, "Sn 5p": 0.38}}, "structure": {"cell": {"a": 7.556, "c": 5.786}, "sites": [["La", "6h", 0.8175, 0.635, 0.25], ["Ni", "2a", 0, 0, 0], ["Sn", "2c", "1/3", "2/3", 0.25]], "relaxed_in": "r²SCAN", "starting_structure": "a calculated one from the Alexandria database"}, "ground_state": {"method": "r²SCAN", "program": "our DFT code", "energy_above_hull_meV_per_atom": 79, "magnetic_order": "none"}, "notes_on_the_results": {"notes": ["Within 1.5 eV of the Fermi level the density of states, per eV and atom and averaged over about 0.1 eV, is highest (2.00) at the upper end of that range. Within 1.5 eV of the Fermi level it is lowest (0.10) at −0.90 eV."]}, "run_times": {"this_property": ["Our DFT code, r²SCAN single point with density of states (10 atoms, 6×6×6 k-mesh, 1,200-point k-mesh for the density of states): 22 s on 16 vCPUs (AMD EPYC)."]}}